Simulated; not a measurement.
{"material": "amorphous Hf₆₀Ti₃₅Lu₅ oxide", "family": "amorphous high-κ oxides", "design": {"base": "Hf", "second": "Ti", "second_percent": 35, "third": "Lu", "third_percent": 5, "fourth": null, "fourth_percent": 0, "nitrogen": 0}, "nominal_atomic_percent": {"Hf": 20.17, "Lu": 1.68, "O": 66.39, "Ti": 11.76}, "method": "One cell of this glass, which learned potentials quenched from the melt and DFT then relaxed. One cell's values scatter about the glass's. Springs kept the hot anions from pairing. So fast a quench leaves more disorder than a real glass has, and the composition may really crystallise or unmix. VASP then calculated the cells in r²SCAN+rVV10 at one k-point, without spin. A cell counts as relaxed if no force is over 0.15 eV/Å. A learned potential proposes how the ions follow a strain or a field, and directions in which it slides are pinned. That can leave one cell's modulus a fifth too high. The moduli are Voigt's averages, an upper bound. Neighbours are counted within 1.32 times the cation's usual distance to its three nearest anions, and their means are over the cations. The mean bond length averages each kind of bond's median. The formation energy is from the elements' crystals and molecules, whose runs had their own cutoff and k-meshes, with no correction. The electrons' responses are plain r²SCAN's. The spectrum is of independent electrons on a finer mesh, with the empty bands raised by HSE06's shift. Tauc's line is fitted where α is 30,000 to 200,000 per cm, and no gap is given where it ends well below the cells' lowest transitions. The index is at 633 nm, from ε∞ in a finite field, with that spectrum's dispersion.", "check_against_measurements": {"summary": "Against measurements on dense films and bulk glasses of oxides and oxynitrides, this method's mean error, and its root-mean-square error in a change, were: density 1% low and 5% (45 cases); Young's modulus 18% low and 21% (29 cases); index 1% high and 3% (34 cases); dielectric constant κ 3% low and 37% (76 cases); Tauc gap 13% low and 23% (31 cases, and 1 with no value). Over amorphous materials of all sorts, they were 1% high and 2% for 50 bond lengths, and 1% high and 13% for 53 coordination numbers. No formation energy or thermal conductivity was compared.", "properties": {"density": {"bar": "met", "least_change_taken_as_resolved": "12%"}, "Young's modulus": {"bar": "missed, with an error in a change of 21% (23% among films), against a bar of 11% and 64% for predicting no change", "least_change_taken_as_resolved": "26%"}, "refractive index": {"bar": "missed, with an error in a change of 4.1% among films, against a bar of 3.5% and 19% for predicting no change", "least_change_taken_as_resolved": "7%"}, "dielectric constant κ": {"bar": "missed, with an error in a change of 37% (45% among films), against a bar of 15% and 90% for predicting no change", "least_change_taken_as_resolved": "57%"}, "Tauc gap": {"bar": "missed, with an error in a change of 23%, against a bar of 9% and 39% for predicting no change", "least_change_taken_as_resolved": "26%"}, "mean bond length": {"bar": "missed, with an error in a change of 2.7% among films, against a bar of 2% and 22% for predicting no change", "least_change_taken_as_resolved": "4%"}, "mean coordination number": {"bar": "missed, with an error in a change of 13% (15% among films), against a bar of 10% and 69% for predicting no change", "least_change_taken_as_resolved": "17%"}}}, "atoms_in_the_cell": {"Hf": 20, "Lu": 2, "O": 67, "Ti": 12}, "density_g_per_cm3": 7.898, "youngs_modulus_gpa": 145.489, "mean_coordination": 6.353, "mean_bond_length_angstrom": 2.076, "formation_energy_ev_per_atom": -3.593, "static_dielectric_constant": 25.27, "refractive_index": 2.233, "tauc_gap_ev": 4.175, "bulk_modulus_gpa": 101.668, "shear_modulus_gpa": 57.665, "electronic_dielectric_constant": 4.783, "hse06_gap_between_levels_at_gamma_ev": 4.108, "failures": [], "structure_from_the_learned_potential": {"cubic_cell_side_angstrom": 10.589, "positions_angstrom": {"Hf": [[1.597, 10.408, 1.331], [8.201, 0.823, 2.537], [8.069, 7.831, 8.535], [4.292, 8.201, 3.354], [2.255, 7.259, 0.919], [2.783, 3.028, 5.828], [3.408, 2.794, 0.626], [1.299, 4.58, 8.52], [6.645, 3.303, 0.857], [5.542, 6.776, 6.115], [3.837, 4.704, 3.235], [0.732, 2.74, 2.764], [9.296, 0.253, 7.827], [9.405, 6.268, 6.22], [4.085, 8.195, 8.68], [4.873, 0.893, 3.121], [6.003, 8.297, 0.757], [10.496, 7.531, 3.29], [0.749, 7.923, 8.553], [1.881, 0.879, 8.16]], "Lu": [[9.763, 5.612, 0.409], [9.519, 2.676, 5.6]], "O": [[10.301, 0.744, 6.086], [9.363, 2.148, 3.469], [5.266, 3.684, 9.916], [10.264, 3.844, 9.486], [9.722, 8.072, 7.278], [2.857, 4.923, 7.113], [0.975, 2.925, 4.765], [7.912, 9.868, 6.518], [1.522, 2.781, 7.524], [7.097, 7.249, 10.119], [8.482, 9.767, 9.324], [0.748, 6.29, 1.95], [5.531, 5.078, 4.586], [9.253, 9.994, 3.851], [2.645, 0.891, 6.217], [0.475, 6.304, 4.901], [6.674, 4.132, 7.728], [6.826, 10.575, 3.865], [0.972, 8.806, 4.602], [4.819, 3.794, 1.764], [7.742, 9.489, 1.413], [2.518, 7.731, 7.537], [0.658, 9.889, 8.014], [5.452, 9.475, 9.761], [2.351, 3.807, 2.152], [1.248, 1.932, 0.787], [7.249, 4.682, 2.372], [7.411, 6.932, 6.77], [8.799, 6.856, 2.071], [3.434, 6.486, 2.479], [3.277, 1.013, 1.882], [8.419, 2.134, 7.65], [9.759, 7.785, 10.018], [7.924, 4.315, 10.242], [1.246, 6.254, 9.895], [5.145, 8.625, 6.928], [4.154, 7.388, 0.003], [2.624, 8.835, 2.234], [3.174, 1.418, 9.681], [1.058, 0.672, 3.145], [4.061, 9.998, 4.408], [0.693, 6.146, 7.326], [8.754, 7.559, 4.494], [10.137, 3.693, 1.438], [6.255, 7.952, 4.54], [8.167, 5.109, 4.619], [4.892, 6.271, 8.04], [10.537, 1.329, 9.131], [4.04, 2.569, 4.202], [5.359, 1.504, 0.617], [6.215, 1.275, 8.575], [8.892, 5.941, 8.516], [6.601, 2.216, 2.819], [0.165, 8.829, 1.709], [2.602, 4.839, 4.784], [2.919, 4.171, 9.642], [5.139, 9.598, 2.123], [8.195, 1.913, 0.724], [9.555, 4.343, 6.813], [3.669, 7.181, 5.15], [5.937, 7.037, 2.332], [4.522, 3.049, 7.177], [7.292, 2.664, 5.393], [1.917, 8.947, 10.225], [5.468, 0.898, 6.113], [10.01, 0.359, 0.96], [3.644, 10.214, 8.154]], "Ti": [[8.404, 4.164, 8.439], [9.278, 9.288, 0.502], [7.685, 9.279, 4.864], [6.877, 3.858, 4.065], [6.391, 2.32, 7.062], [4.544, 4.425, 8.464], [4.958, 0.642, 9.609], [4.225, 10.311, 6.261], [7.496, 6.461, 3.237], [2.139, 6.291, 5.918], [0.33, 10.42, 4.591], [10.015, 2.272, 0.09]]}}, "structure_relaxed_by_dft": {"cubic_cell_side_angstrom": 10.538, "positions_angstrom": {"Hf": [[1.669, 10.458, 1.253], [8.213, 0.747, 2.481], [7.994, 7.846, 8.418], [4.253, 8.22, 3.328], [2.162, 7.271, 0.934], [2.783, 2.998, 5.8], [3.399, 2.847, 0.636], [1.202, 4.535, 8.431], [6.604, 3.283, 0.865], [5.461, 6.768, 6.129], [3.832, 4.772, 3.244], [0.739, 2.777, 2.75], [9.251, 0.26, 7.773], [9.337, 6.192, 6.185], [3.953, 8.18, 8.723], [4.89, 0.918, 3.084], [5.974, 8.19, 0.76], [10.401, 7.601, 3.279], [0.748, 7.864, 8.457], [1.882, 0.851, 8.145]], "Lu": [[9.67, 5.617, 0.429], [9.442, 2.669, 5.554]], "O": [[10.17, 0.701, 6.002], [9.361, 2.042, 3.446], [5.166, 3.626, 9.917], [10.157, 3.82, 9.473], [9.661, 8.03, 7.188], [2.828, 4.896, 7.087], [0.978, 2.874, 4.758], [7.82, 9.738, 6.576], [1.525, 2.732, 7.502], [7.128, 7.226, 10.063], [8.437, 9.743, 9.278], [0.679, 6.284, 1.983], [5.562, 5.117, 4.562], [9.325, 9.765, 3.72], [2.617, 0.856, 6.174], [0.455, 6.345, 4.851], [6.607, 4.109, 7.697], [6.905, 10.529, 3.894], [1.098, 8.803, 4.497], [4.83, 3.811, 1.816], [7.745, 9.426, 1.374], [2.505, 7.689, 7.389], [0.635, 9.845, 7.951], [5.417, 9.399, 9.731], [2.366, 3.85, 2.157], [1.212, 2.007, 0.806], [7.266, 4.656, 2.366], [7.348, 6.864, 6.696], [8.705, 6.91, 2.05], [3.329, 6.527, 2.482], [3.259, 1.122, 1.946], [8.348, 2.119, 7.613], [9.719, 7.75, 9.893], [7.831, 4.339, 10.194], [1.222, 6.197, 9.832], [5.081, 8.587, 6.957], [4.154, 7.314, 0.06], [2.729, 8.925, 2.091], [3.057, 1.246, 9.832], [1.086, 0.685, 3.066], [4.054, 10.0, 4.367], [0.673, 6.124, 7.257], [8.67, 7.465, 4.491], [10.033, 3.701, 1.475], [6.184, 7.986, 4.562], [8.213, 4.976, 4.606], [4.819, 6.246, 8.055], [10.492, 1.309, 9.104], [4.111, 2.609, 4.231], [5.34, 1.481, 0.683], [6.162, 1.298, 8.614], [8.809, 5.923, 8.404], [6.626, 2.189, 2.798], [0.362, 8.728, 1.51], [2.572, 4.812, 4.772], [2.834, 4.084, 9.567], [5.212, 9.579, 2.117], [8.155, 1.893, 0.696], [9.628, 4.277, 6.859], [3.658, 7.142, 5.08], [5.876, 6.971, 2.371], [4.459, 2.993, 7.2], [7.212, 2.628, 5.38], [2.092, 8.807, 9.943], [5.465, 0.862, 6.127], [9.979, 0.338, 0.988], [3.645, 10.216, 8.126]], "Ti": [[8.334, 4.149, 8.413], [9.258, 9.231, 0.436], [7.653, 9.187, 4.876], [6.825, 3.795, 4.053], [6.335, 2.288, 7.069], [4.454, 4.408, 8.443], [4.917, 0.607, 9.634], [4.205, 10.237, 6.234], [7.453, 6.382, 3.233], [2.112, 6.293, 5.874], [0.385, 10.398, 4.519], [9.958, 2.273, 0.101]]}}, "run_times": ["melt and quench on the learned potential PET-MAD-S 1.6 (with VASP's single points, to correct its pressure), 6 runs (98 to 101 atoms): 8,720 to 18,555 s each on 4 vCPUs (AMD EPYC).", "r²SCAN+rVV10 relaxation in VASP, 6 runs (98 to 101 atoms): 823 to 5,444 s each on 16 vCPUs (AMD EPYC, Intel Xeon).", "r²SCAN response to a field in VASP, 4 runs (98 to 101 atoms): 2,016 to 2,716 s each on 16 vCPUs (AMD EPYC).", "r²SCAN+rVV10 force constants in VASP, 4 runs (98 to 101 atoms): 870 to 1,207 s each on 16 vCPUs (AMD EPYC, Intel Xeon).", "r²SCAN+rVV10 elastic constants in VASP, 6 runs (98 to 101 atoms): 1,502 to 3,693 s each on 16 vCPUs (AMD EPYC).", "HSE06 levels in VASP, 4 runs (98 to 101 atoms): 253 to 488 s each on 16 vCPUs (AMD EPYC, Intel Xeon).", "r²SCAN optical spectrum in VASP, 4 runs (98 to 101 atoms): 663 to 1,875 s each on 16 vCPUs (AMD EPYC, Intel Xeon)."]}